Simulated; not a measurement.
{"formula": "SrFeF5", "space_group": "Immm", "property": "magnetic ordering temperature, exchange couplings and magnons", "method": {"name": "r²SCAN+U (U = 2.5 eV on Fe) fit to collinear orders' energies, with a classical Monte Carlo", "program": "The DFT code and UppASD 6.0.2", "known_error": "On oxides and fluorides with a U it was mostly too low, and came within a quarter of the measured ordering temperature for 7 of 9 in our first test but only 1 of 11 in a second, where it gave 0.1 to 2 times the measured one, and it was far too high for a ferromagnetic iodide."}, "notes": ["The couplings are from the energies of collinear orders, with the relaxed crystal held. 18 runs were made, in cells of up to 28 atoms. The k-meshes have 18 to 48 points.", "The Curie–Weiss temperature is much rougher than an ordering temperature, and can have the wrong sign where couplings compete.", "A coupling's neighbours are the number of such pairs that an atom of its first site has, on average.", "With the same couplings, quantum spins S would have mean-field and Curie–Weiss temperatures (S + 1)/S times as large as these classical ones.", "With a U the couplings and magnons may still be too strong. Classical spins order too low, which can hide that in the temperature.", "The remaining notes are on the crystal's structure and ground state.", "In our tests on five chlorides and bromides, the gap in r²SCAN with a U was up to 1.5 eV too narrow. We have tested no fluoride, whose gap may be several eV too narrow.", "r²SCAN+U can choose the wrong magnetic order, or give one to a crystal that really has none."], "caution": "Some of these results are doubtful; see the notes after them.", "structure": {"cell": {"a": 3.977, "b": 6.771, "c": 8.512}, "sites": [["Sr", "2a", 0, 0, 0], ["Fe", "2c", 0.5, 0.5, 0], ["F", "2d", 0.5, 0, 0.5], ["F", "4h", 0, 0.2882, 0.5], ["F", "4i", 0, 0, 0.2782]], "relaxed_in": "r²SCAN+U (U = 2.5 eV on Fe)", "starting_structure": "a calculated one from the Open Quantum Materials Database"}, "values": {"neel_temperature_K": null, "mean_field_temperature_K": 198, "curie_weiss_temperature_K": -204, "model_keeps_the_order": true, "magnon_bandwidth_meV": 20, "fastest_magnon_speed_km_per_s": 12, "mean_spins_with_what_they_induce_μB": {"Fe": 5.0}, "chief_couplings": [{"pair": "Fe–Fe", "distance_Å": 3.98, "neighbours": 2, "spins": "opposed", "J_meV": -25.8}, {"pair": "Fe–Fe", "distance_Å": 6.77, "neighbours": 2, "spins": "opposed", "J_meV": -0.23}, {"pair": "Fe–Fe", "distance_Å": 7.85, "neighbours": 4, "spins": "parallel", "J_meV": -0.1}, {"pair": "Fe–Fe", "distance_Å": 7.95, "neighbours": 2, "spins": "parallel", "J_meV": -0.25}]}, "ground_state": {"method": "r²SCAN+U", "program": "dft", "energy_above_hull_meV_per_atom": 45, "magnetic_order": "antiferromagnetic"}, "notes_on_the_results": {"notes": ["They are fitted to E = −Σ J e·e over pairs of unit vectors, so a positive J favours parallel spins. There are 6 couplings, out to 8.1 Å, which take in those of longer bonds. Of the couplings, 2 are too small to tell from none, and taken as none. The fit misses the energies by 0.06 meV per spin, where those energies span 52 meV per spin.", "All of one atom's couplings add up to: Fe +51.1 meV. In such a sum each counts as positive where it favours this order. In the model, parallel spins lie 52 meV per spin above this order, with the structure held.", "In the model this order is stable against every small turn, so no spiral, canting or other order lies lower.", "In a classical Monte Carlo (UppASD) it orders at 11 K, against 198 K in mean field. Its couplings of over a twentieth of the strongest join the spins only into chains. The Monte Carlo's figure then rests on what little holds the order together, and on the shape of the sample that was simulated, so it isn't given as a value. Whether and where the real crystal orders would also depend on quantum fluctuations and on the anisotropy, which is left out.", "The magnons are from linear spin-wave theory without anisotropy. The long waves' speed in the slowest direction couldn't be settled.", "The remaining notes are on the crystal's structure and ground state.", "The crystal's relaxation began in space group C2/m with 7 atoms in the primitive cell, and ended within 0.03 Å of the higher symmetry of space group Immm.", "The crystal lies 45 meV per atom above another structure of this formula, a measured one (COD 1525539) in space group P2_1/c."]}, "run_times": {"this_property": ["r²SCAN+U single point, 14 runs (spin-polarised): from 3 s (14 atoms, 48 k-points) to 20 s (28 atoms, 24 k-points) on 16 vCPUs, summing to 1.9 min.", "r²SCAN+U single point, 4 runs (14 atoms, 48 k-points, spin-polarised): 12 to 16 s each on 4 vCPUs (AMD EPYC), summing to 57 s.", "UppASD, classical Heisenberg Monte Carlo temperature scan with the model's ground state and spin waves (2 spins and 10 couplings per cell, supercells of some thousands of spins): 19 s on 16 vCPUs (AMD EPYC).", "Together these used 40 vCPU-minutes."]}}